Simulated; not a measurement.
{"formula": "ScAg2Zn6", "space_group": "Immm", "property": "Bader charges", "method": {"name": "r²SCAN, with Bader's analysis of the density", "program": "our DFT code", "known_error": "In our tests on over 100 crystals, our DFT code's and VASP's mean charges of an element differed by 0.01 e in the median, and by about 0.3 e at most, in perchlorates, where our DFT code's match a calculation with all the electrons."}, "notes": ["Sites are numbered by element in the order of the structure's list, and are given only where an element's atoms differ by 0.05 e or more.", "A Bader charge is not an oxidation state: in a salt it's usually smaller, and in an alloy it also counts how the atoms share the space.", "Our own script averages the atoms' charges, and gives any maximum of the density on a bond between two like atoms of a non-metal or metalloid to those atoms.", "Electrons between the atoms, as in an electride, count as an atom's unless the density has a maximum there."], "values": {"mean_charges_e": {"Sc": 1.48, "Ag": -0.25, "Zn": -0.16}, "charges_of_unlike_sites_e": {"Zn1": -0.23, "Zn2": -0.13}, "mean_basin_volumes_Å3": {"Sc": 11.9, "Ag": 18.2, "Zn": 16.2}}, "structure": {"cell": {"a": 3.018, "b": 7.395, "c": 13.044}, "sites": [["Sc", "2a", 0, 0, 0], ["Ag", "4j", 0.5, 0, 0.3544], ["Zn", "4h", 0, 0.1723, 0.5], ["Zn", "8l", 0, 0.3224, 0.3259]], "relaxed_in": "r²SCAN", "starting_structure": "a calculated one from the Alexandria database"}, "ground_state": {"method": "r²SCAN", "program": "our DFT code", "energy_above_hull_meV_per_atom": 86, "magnetic_order": "none"}, "run_times": {"this_property": ["Our DFT code, r²SCAN single point with Bader charges (9 atoms, 640 k-points): 37 s on 4 vCPUs (AMD EPYC)."]}}